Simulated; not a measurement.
{"formula": "YPtB4", "space_group": "I4/mmm", "property": "relaxed structure and formation energy", "method": {"name": "r²SCAN", "program": "dft", "known_error": "On alloys and other crystals with few anions or none in our tests, it missed measured formation enthalpies by 0.05 eV per atom and volumes by 1.5% on average. Its competing phases and elements may have used any of our builds. Put on one zero, their energies agreed within 0.13 meV per atom in nine of ten, but about one magnetic run in fifty ended in another state."}, "notes": ["A learned potential took the relaxation's first steps, and DFT finished it. No distortion of lower symmetry was looked for, except any that an order of spins or orbitals brings, so the crystal may be unstable against one.", "The values with spin–orbit coupling rest on a further run, with no atom moved. All the others leave it out.", "The hull is built from a list of measured and predicted phases of these elements, in the same method. Most of those were relaxed by a learned potential and then loosely by DFT, which in a few left the potential's cell as it was.", "In our tests the cohesive energies of 22 transition metals missed by 0.4 eV per atom on average, and a compound carries its elements' errors in proportion.", "The states at the Fermi level are averaged over about 0.1 eV.", "A label such as Y1 counts that element's sites, in the structure's order.", "The formation energy is relative to hcp Y (ferromagnetic in r²SCAN, unlike the real metal; the moments lower that metal by about 40 meV per Y atom), fcc Pt and α-rhombohedral B.", "Our list of phases has no other structure of this formula, so none was compared."], "structure": {"cell": {"a": 7.868, "c": 8.599}, "sites": [["Y", "4d", 0, 0.5, 0.25], ["Y", "4e", 0, 0, 0.2946], ["Pt", "8i", 0.2417, 0, 0], ["B", "16l", 0.2366, 0.3931, 0], ["B", "16m", 0.2399, 0.2399, 0.1533]], "relaxed_in": "r²SCAN", "before_relaxation": {"source": "a guess, made by putting other elements into another crystal's structure, and relaxing or resizing it with learned potentials", "space_group": "I4/mmm", "cell": {"a": 7.858, "c": 8.618}, "sites": [["Y", "4d", 0, 0.5, 0.25], ["Y", "4e", 0, 0, 0.2964], ["Pt", "8i", 0.2438, 0, 0], ["B", "16l", 0.2372, 0.393, 0], ["B", "16m", 0.2398, 0.2398, 0.1526]]}}, "values": {"formation_energy_eV_per_atom": -0.673, "energy_above_hull_meV_per_atom": 0, "cohesive_energy_eV_per_atom": 6.43, "band_gap_eV": 0.0, "states_at_fermi_level_per_eV_per_atom": 0.18, "unenhanced_sommerfeld_coefficient_mJ_per_K2_per_mol_of_atoms": 0.42, "density_g_per_cm3": 8.17, "volume_Å3_per_atom": 11.09, "magnetic_order": "none", "formation_energy_with_spin_orbit_eV_per_atom": -0.669, "band_gap_with_spin_orbit_eV": 0.0, "states_at_fermi_level_with_spin_orbit_per_eV_per_atom": 0.18, "dimensions_of_bonding": 3, "is_polar": false, "nearest_neighbours_Å": {"B–B": 1.68, "Pt–B": 2.21, "Y–B": 2.85}, "neighbours": {"Y1": "16 B (8 at 2.91 and 8 at 2.97 Å) and 4 Pt at 2.96 Å", "Y2": "16 B (8 at 2.85 and 8 at 2.93 Å), 4 Pt at 3.17 Å and 1 Y at 3.53 Å", "Pt": "6 B (2 at 2.21 and 4 at 2.30 Å), 2 Pt at 2.69 Å and 4 Y (2 at 2.96 and 2 at 3.17 Å) [2 more B at 3.09 Å]", "B1": "4 B (1 at 1.68, 1 at 1.74 and 2 at 1.79 Å), 1 Pt at 2.21 Å and 4 Y (2 at 2.85 and 2 at 2.97 Å)", "B2": "3 B (1 at 1.68 and 2 at 1.79 Å), 2 Pt at 2.30 Å and 4 Y (2 at 2.91 and 2 at 2.93 Å)"}, "lowest_mixture_of_other_formulas": [{"formula": "Y2PtB10", "space_group": "Pbam", "share_of_atoms": 0.812, "formation_energy_eV_per_atom": -0.573, "structure_is_by_analogy": true}, {"formula": "YPt3B", "space_group": "P4mm", "share_of_atoms": 0.104, "formation_energy_eV_per_atom": -1.007, "structure_is_by_analogy": true}, {"formula": "YPt2B", "space_group": "P6_222", "share_of_atoms": 0.083, "formation_energy_eV_per_atom": -1.099, "structure_is_from": "the Materials Project"}], "energy_above_that_mixture_meV_per_atom": -10}, "notes_on_the_results": {"notes": ["The relaxed crystal is itself among the listed phases, one built by analogy with a form of YNiB₄.", "No lower state came from starting with parallel spins. The first, coarse run had moments, which died in the relaxation."]}, "run_times": {"relaxation_and_ground_state": ["The learned potential PET-MAD, first guess at the structure, which DFT may not use (24 atoms): 18 s on 4 vCPUs (AMD EPYC).", "r²SCAN single point, 2 runs (24 atoms): 12 s (5×5×5 k-mesh, light settings) and 16 s (32 k-points, spin-polarised) on 4 vCPUs (AMD EPYC).", "r²SCAN single point, 3 runs (24 atoms): from 8 s (5×5×5 k-mesh, spin-polarised, light settings) to 10 s (7×7×7 k-mesh) on 16 vCPUs (AMD EPYC), summing to 27 s.", "r²SCAN relaxation, 2 runs (24 atoms, 192 k-points, spin-polarised, 5 steps): 20 s each on 16 vCPUs (AMD EPYC).", "r²SCAN single point with band energies (24 atoms, 192 k-points, bands at 94 k-points): 12 s on 16 vCPUs (AMD EPYC).", "r²SCAN single point with density of states (24 atoms, 4×4×4 k-mesh, 8×8×8 k-mesh for the density of states): 12 s on 16 vCPUs (AMD EPYC).", "r²SCAN+SOC single point with density of states (24 atoms, 4×4×4 k-mesh, 8×8×8 k-mesh for the density of states): 26 s on 16 vCPUs (AMD EPYC).", "Together these used 34 vCPU-minutes."]}}